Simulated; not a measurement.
{"formula": "YPt2Zn3", "space_group": "Immm", "property": "optical response and colour of a metal", "method": {"name": "r²SCAN", "program": "dft", "known_error": "In our tests on 21 metals, its reflectance near 633 nm missed the measured one by 4 percentage points in the median, but by 19 to 28 in copper, TiN and AuAl₂, and in an earlier test by 38 in VN."}, "notes": ["The spectrum is that of independent particles, without local fields or spin–orbit coupling. The free electrons' damping isn't calculated, but taken as 0.1 eV. The transitions between bands are smeared by 0.1 eV, and their lifetimes, which would smooth peaks and dips, are left out.", "A reflectance is a flat surface's at normal incidence, and the colour is that of its mirror reflection in daylight. They and ε are means over polarisations. The film is free-standing and has that mean ε, and the sunlight is AM1.5G. The sphere is far smaller than the wavelength, and a value for a range is a mean over photon energy.", "The lowest plasmon is taken as the first energy at which ε₁ rises through zero with an ε₂ under 2, or under 5 if that zero is sharp. The strongest peak of energy loss can lie far higher. Over 8 eV ε₁ often grazes zero, so the plasmon can be many eV wide, and another zero could have counted. Its energy hasn't been tested against measurement."], "values": {"unscreened_plasma_energy_of_free_electrons_eV": 4.11, "least_unscreened_plasma_energy_over_polarisations_eV": 3.37, "polarisation_of_plasmon_and_onset": "along a", "lowest_plasmon_eV": 13.01, "interband_onset_eV": null, "reflectance_percent": {"450 nm": 52, "550 nm": 54, "633 nm": 64, "650 nm": 64}, "permittivity_at_633_nm": {"ε1": -7.9, "ε2": 15}, "interband_ε2": {"0.5 eV": 101, "0.75 eV": 84, "1 eV": 49, "1.25 eV": 30, "1.5 eV": 22, "2 eV": 14, "3 eV": 11, "5 eV": 5.9}, "plasmonic_quality_−ε1/ε2_at_633_nm": 0.53, "colour_CIELAB": {"L*": 79, "a*": 6, "b*": 4, "C*": 7}, "sunlight_absorbed_by_an_opaque_piece_percent": 34, "daylight_through_a_10_nm_film_percent": 31, "width_of_hyperbolic_range_eV": 0.0, "absorption_of_a_small_sphere_in_water_um2_per_um3": {"400 to 700 nm": 20, "700 to 1350 nm": 4.2}, "mean_interband_ε2_from_800_to_2500_nm": 54}, "structure": {"cell": {"a": 3.811, "b": 8.515, "c": 13.131}, "sites": [["Y", "4i", 0, 0, 0.363], ["Pt", "4g", 0, 0.3383, 0], ["Pt", "4j", 0.5, 0, 0.1871], ["Zn", "4h", 0, 0.3561, 0.5], ["Zn", "8l", 0, 0.2068, 0.1741]], "relaxed_in": "r²SCAN", "starting_structure": "a calculated one from the Alexandria database"}, "ground_state": {"method": "r²SCAN", "program": "dft", "energy_above_hull_meV_per_atom": 108, "magnetic_order": "none"}, "notes_on_the_results": {"notes": ["The free electrons' plasma energy is 4.11 eV (5.1 along a, 3.7 along b and 3.4 along c). The plasmon is given for light polarised along a, where the crystal conducts best. That polarisation's ε₁ first rises through zero at 7.65 eV, but with an ε₂ of 3.2 that is too damped to count as a plasmon. With such a loss a zero counts only if its width is under a fifth of its energy, and this one's width is 6.02 eV. The lowest zero that is sharp, or has little loss, is the plasmon at 13.01 eV.", "For light polarised along a, the ε₂ of the transitions between bands is already over 1 at 0.3 eV, the lowest energy that is looked at, so no onset is given. A clear window, in which it stays under 1 just above the plasmon, is looked for only where the plasmon lies under 5 eV.", "At 633 nm, by axis, ε is −3.8 + 20i along a, −11 + 9.6i along b and −8.9 + 15i along c. Depending on the polarisation, it reflects 57% along a, 71% along b and 63% along c, a contrast of 13 points by the unrounded values.", "The absorption of a small sphere of it in water has no strong, clear peak between 0.5 and 5 eV, but rises to 88 μm² per μm³ by 5 eV. The sphere's plasmon needs ε₁ near −3.5 and a small ε₂.", "From 7.65 eV to 8 eV, the highest that is looked at, ε₁ is negative for one polarisation and positive for another, and that is the widest of several such stretches. But to count as hyperbolic it has to be larger in size than ε₂ in both, and no such range is 0.05 eV wide. Within that stretch it comes nearest at 7.88 eV, where ε is 0.20 + 3.5i along a, −0.40 + 3.2i along b and −0.24 + 3.7i along c.", "The remaining notes are on the crystal's structure and ground state.", "The crystal lies 108 meV per atom above another structure of this formula, one from OQMD in space group P6/mmm."]}, "run_times": {"this_property": ["r²SCAN single point with independent-particle optics (12 atoms, 288 k-points, 72-point k-mesh for the optics, 179 bands, k·p interpolation between the k-points): 4.0 min on 4 vCPUs (Intel Xeon)."]}}